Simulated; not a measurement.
{"formula": "HfTaMo14", "space_group": "Cmmm", "property": "plasma frequency and Fermi velocity", "method": {"name": "r²SCAN", "program": "The DFT code and BoltzTraP2 26.3.1", "known_error": "In our tests on 28 metals, its plasma frequencies missed the measured ones by 13% in the median and were mostly too high, most of all in the magnets Fe and FeSn, at 1.7 and 2.6 times the measured."}, "notes": ["BoltzTraP2 interpolated the bands from 2496 irreducible k-points. The sums over the Fermi surface are at 300 K, without spin–orbit coupling. The plasma frequency is Drude's, unscreened. All electrons are taken to have one mean free path λ, which isn't calculated. Correlations that make electrons heavier are left out."], "structure": {"cell": {"a": 6.346, "b": 8.987, "c": 8.989}, "sites": [["Hf", "2a", 0, 0, 0], ["Ta", "2b", 0.5, 0, 0], ["Mo", "2c", 0.5, 0, 0.5], ["Mo", "2d", 0, 0, 0.5], ["Mo", "4e", 0.25, 0.25, 0], ["Mo", "4f", 0.25, 0.25, 0.5], ["Mo", "8n", 0, 0.2502, 0.2521], ["Mo", "8o", 0.2516, 0, 0.2581]], "relaxed_in": "r²SCAN", "starting_structure": "a calculated one from the Alexandria database"}, "values": {"plasma_frequency_eV": 6.97, "rms_fermi_velocity_1e5_m_per_s": 7.85, "resistivity_times_mean_free_path_1e-16_ohm_m2": 8.52, "lowest_plasma_frequency_eV": 6.52, "highest_plasma_frequency_eV": 7.24, "resistivity_times_mean_free_path_along_best_axis_1e-16_ohm_m2": 7.86, "resistivity_times_mean_free_path_along_worst_axis_1e-16_ohm_m2": 9.63}, "ground_state": {"method": "r²SCAN", "program": "dft", "energy_above_hull_meV_per_atom": 18, "magnetic_order": "none"}, "notes_on_the_results": {"notes": ["The plasma frequency is 7.24 eV along a, 7.13 along b and 6.52 along c, with a root mean square of 6.97. On their own k-mesh, these sums have 0.48 states per eV and atom at the Fermi level.", "The resistivity times λ is 7.86 × 10⁻¹⁶ Ω m² along a, 8.26 along b and 9.63 along c, with a harmonic mean of 8.52."]}, "run_times": {"this_property": ["r²SCAN single point with band energies, 13 runs (16 atoms, 180 k-points): from 17 s (bands at 64 k-points) to 92 s (bands at 624 k-points) on 16 vCPUs, summing to 10 min.", "BoltzTraP2, band interpolation and Boltzmann transport, 5 runs (16 atoms): from 13 s (18 bands, 64 irreducible k-points) to 60 s (20 bands, 2,496 irreducible k-points) on 4 vCPUs (AMD EPYC), summing to 2.1 min.", "Together these used 2.8 vCPU-hours."]}}